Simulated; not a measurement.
{"formula": "Hf4C2Sb", "space_group": "Cmcm", "property": "Mössbauer parameters", "of": {"nucleus": "121Sb"}, "method": {"name": "r²SCAN", "program": "dft", "known_error": "In our tests its isomer shifts missed 16 measured ones by 0.5 mm/s on average, and its quadrupole couplings missed 83 measured ones of various elements, three of them Sb's, by 10% in the median."}, "notes": ["The parameters are for atoms at rest. Velocities are for the γ ray of 37.13 keV. The coupling is eQVzz, for the ground level's tabulated quadrupole moment Q of −543 mb (Stone, IAEA, INDC(NDS)-0833, 2021).", "The isomer shift is against InSb, from the density at the nucleus by a straight line that is fitted to the measured shifts of 16 sites. In our tests that line put InSb itself at +0.47 mm/s, and not at zero. How well it ranks similar crystals hasn't been tested.", "Spin–orbit coupling is left out, which can move the gradients at and beside Hf and Sb. In our tests it moved some heavy elements' by next to nothing, and Bi's in Bi₂Se₃ by over half."], "values": {"sites": {"Sb": {"isomer_shift_mm_per_s": 2.14, "quadrupole_coupling_mm_per_s": 5.11, "Vzz_1e21_V_per_m2": -11.7, "asymmetry": 0.47, "Vzz_axis": "along a"}}}, "structure": {"cell": {"a": 3.486, "b": 11.24, "c": 11.826}, "sites": [["Hf", "4a", 0, 0, 0], ["Hf", "4c", 0, 0.4129, 0.25], ["Hf", "8f", 0, 0.2591, 0.6025], ["C", "8f", 0, 0.3654, 0.0615], ["Sb", "4c", 0, 0.1077, 0.25]], "relaxed_in": "r²SCAN", "starting_structure": "a calculated one from the Alexandria database"}, "ground_state": {"method": "r²SCAN", "program": "dft", "energy_above_hull_meV_per_atom": 76, "magnetic_order": "none"}, "notes_on_the_results": {"notes": ["By Löwdin's projections, Sb's valence shell holds 1.41 s and 3.70 p electrons, of which the p orbital along the axis of Vzz holds 1.25 electrons, and the two across it 1.22 each on average. These counts move charge from anions to cations, so they compare only between sites with like neighbours, and to about 0.03 electron. In our tests an imbalance of under 0.2 electron followed the gradient poorly. In a few test crystals an s electron was worth about −19 mm/s of shift, and a p electron +1."]}, "run_times": {"this_property": ["r²SCAN single point with electric field gradients, 2 runs (14 atoms): 24 s (450 k-points) and 40 s (900 k-points) on 16 vCPUs (Intel Xeon).", "r²SCAN single point (14 atoms, 450 k-points): 14 s on 16 vCPUs (AMD EPYC).", "Together these used 21 vCPU-minutes."]}}